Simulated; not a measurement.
{"material": "amorphous Ba₀.₆Al₀.₄O₁.₂ on Si", "family": "amorphous insulators on silicon, germanium and other cubic channels", "design": {"channel": "Si", "host": "Ba", "guest": "Al", "share": 0.4, "nitrogen": 0}, "what": "one cell of amorphous Ba₀.₆Al₀.₄O₁.₂", "formula": "Al18Ba27O54", "method": "Quenched from the melt with the learned potential PET-MAD, which also gave the vibrations, and relaxed with its cell in r²SCAN (our DFT code). The gap with vibrations is from one snapshot, so its difference from the gap at rest is noisy. A gap is at Γ. It passes over one filled level for every 20 anions, and up to as many empty ones that are spread over fewer than ten atoms. Our DFT code is version 0.2.0, and VASP is version 6.6.1, in our patched build r10. PET-MAD gives forces in two ways, as the gradient of its energy and by a quicker direct prediction, which needn't agree with it. This cell was quenched with the gradient, and the glasses in the method's own check against measurements with the direct forces. The optical permittivity is from r²SCAN in VASP.", "check_against_measurements": {"summary": "This method failed its check, against internal photoemission from one group on 12 channels and photoemission from seven groups on silicon. Between channels, a change in the insulator's conduction edge over the channel's valence edge was 0.68 eV off (root mean square), where 0.5 was allowed and predicting no change gives 0.70. A change of insulator was 0.69 eV off for electrons, against 0.64, and 0.87 for holes, against 0.92. Without silica, both were about twice as far off as predicting no change. Against internal photoemission, the conduction edges of insulators other than silica lay 0.5 eV too low on silicon, on average, and 0.5 eV too high on germanium. Barriers for holes were 0.7 eV too high on average, and Al₂O₃'s and HfO₂'s on silicon 0.9 to 2.3 eV too high. Nine of the alloy channels weren't compared, SiGe among them. The channel's gap, which the barrier for electrons subtracts, is unchecked, as are the density, the permittivity and the bonds.", "properties": {}}, "caveats": ["By our own rule, a cell is partly crystallised if its cations' strongest Bragg peak is over half a perfect crystal's. Glassy ones have 0.15 to 0.4 of it, and some lie between.", "The hybrid's gaps of these glasses can miss those of real films by about 2 eV either way. Silica's is 9.9 eV against a measured 8.9 (Afanas'ev and Stesmans, 2000)."], "quench_ps": 13.8, "partly_crystallised": false, "density_g_cm3": 4.553, "optical_permittivity_zz": 3.116, "gap_ev": {"r2scan": 3.353, "hse06": 4.277, "dielectric_dependent_pbe0": 5.61, "dielectric_dependent_pbe0_with_vibrations": 5.571}, "cations": {"Al": {"anions_around": 4.0, "median_bond_angstrom": 1.77}, "Ba": {"anions_around": 5.815, "median_bond_angstrom": 2.735}}, "largest_force_left_ev_angstrom": 0.055, "structure_from_learned_potential": {"lattice_angstrom": [[12.312, 0.0, 0.0], [0.0, 12.312, 0.0], [0.0, 0.0, 12.312]], "sites_fractional": [["O", 0.2639, 0.9321, 0.6495], ["Al", 0.1574, 0.2411, 0.107], ["Al", 0.5523, 0.0225, 0.3245], ["Al", 0.1872, 0.9983, 0.1824], ["Ba", 0.6063, 0.7697, 0.1041], ["O", 0.4531, 0.1093, 0.9942], ["Ba", 0.568, 0.7397, 0.4927], ["Al", 0.8051, 0.707, 0.6593], ["Al", 0.3399, 0.6581, 0.6532], ["Ba", 0.9344, 0.3535, 0.8205], ["O", 0.5595, 0.5278, 0.403], ["O", 0.8608, 0.1877, 0.5063], ["Al", 0.3408, 0.1456, 0.9138], ["Ba", 0.5942, 0.2539, 0.8274], ["O", 0.9115, 0.0693, 0.0395], ["O", 0.9664, 0.9235, 0.4771], ["O", 0.9036, 0.6959, 0.5494], ["O", 0.3873, 0.2019, 0.7955], ["Ba", 0.0091, 0.0689, 0.6205], ["O", 0.1336, 0.9012, 0.2699], ["Ba", 0.2362, 0.6823, 0.2011], ["Al", 0.8328, 0.6411, 0.9129], ["O", 0.1124, 0.6238, 0.0556], ["O", 0.6538, 0.5989, 0.2079], ["O", 0.4246, 0.5457, 0.6341], ["Ba", 0.0112, 0.387, 0.267], ["O", 0.7739, 0.8104, 0.4037], ["Ba", 0.9574, 0.8734, 0.1307], ["O", 0.2426, 0.8168, 0.8707], ["Al", 0.9748, 0.5953, 0.0597], ["O", 0.2148, 0.3351, 0.1949], ["O", 0.8466, 0.3854, 0.6451], ["Ba", 0.5183, 0.9432, 0.8314], ["O", 0.5459, 0.0408, 0.1833], ["Ba", 0.8247, 0.92, 0.8322], ["O", 0.6828, 0.0647, 0.7909], ["O", 0.7909, 0.8532, 0.6314], ["Al", 0.2091, 0.9233, 0.7787], ["O", 0.9171, 0.5423, 0.1768], ["Ba", 0.6442, 0.4398, 0.5759], ["O", 0.5655, 0.3891, 0.2012], ["Ba", 0.3178, 0.3944, 0.7433], ["Ba", 0.9526, 0.0916, 0.3404], ["O", 0.1339, 0.1502, 0.4777], ["Ba", 0.6978, 0.0608, 0.046], ["O", 0.2623, 0.3357, 0.5295], ["Al", 0.4295, 0.0222, 0.1075], ["O", 0.7, 0.042, 0.3535], ["O", 0.5681, 0.2511, 0.6276], ["Al", 0.3834, 0.8571, 0.6252], ["O", 0.8146, 0.4018, 0.4156], ["O", 0.483, 0.1172, 0.4005], ["Ba", 0.7359, 0.4475, 0.0755], ["O", 0.2093, 0.6135, 0.6882], ["O", 0.7649, 0.891, 0.1859], ["O", 0.0692, 0.9411, 0.7818], ["O", 0.1638, 0.9404, 0.0524], ["O", 0.1222, 0.1266, 0.1908], ["O", 0.0977, 0.2557, 0.6903], ["Al", 0.5455, 0.5215, 0.2597], ["O", 0.0273, 0.3561, 0.4885], ["O", 0.4935, 0.9405, 0.606], ["O", 0.5708, 0.8781, 0.3312], ["O", 0.8071, 0.2645, 0.9705], ["O", 0.9238, 0.5278, 0.9387], ["Ba", 0.3433, 0.5087, 0.4334], ["Ba", 0.0902, 0.6886, 0.8496], ["Ba", 0.3923, 0.1395, 0.5954], ["Ba", 0.0749, 0.1002, 0.917], ["O", 0.8662, 0.6971, 0.7866], ["Al", 0.8662, 0.832, 0.5092], ["Ba", 0.6782, 0.0765, 0.5802], ["O", 0.6846, 0.6381, 0.6426], ["Al", 0.7139, 0.9029, 0.3154], ["O", 0.9081, 0.7196, 0.0097], ["Al", 0.8989, 0.213, 0.0689], ["O", 0.1611, 0.6241, 0.3877], ["Al", 0.2764, 0.9051, 0.975], ["Ba", 0.6809, 0.2622, 0.3265], ["O", 0.2775, 0.0175, 0.8744], ["Al", 0.133, 0.2762, 0.5508], ["O", 0.4008, 0.8945, 0.0411], ["Ba", 0.5469, 0.6109, 0.8146], ["O", 0.322, 0.0382, 0.1969], ["O", 0.7023, 0.6072, 0.9462], ["O", 0.4681, 0.4349, 0.887], ["O", 0.4105, 0.5617, 0.2236], ["Ba", 0.0599, 0.5549, 0.551], ["O", 0.0294, 0.2744, 0.049], ["O", 0.2435, 0.2141, 0.9936], ["O", 0.6669, 0.8781, 0.9441], ["Ba", 0.1569, 0.8291, 0.4569], ["Ba", 0.8019, 0.6006, 0.3442], ["Al", 0.8853, 0.329, 0.5199], ["O", 0.3466, 0.7486, 0.5342], ["Ba", 0.2902, 0.1946, 0.3379], ["O", 0.8549, 0.2406, 0.2021], ["O", 0.4136, 0.7601, 0.729], ["Ba", 0.3944, 0.3968, 0.0782]]}, "structure_after_r2scan": {"lattice_angstrom": [[11.842, -0.202, 0.38], [-0.202, 12.687, 0.47], [0.38, 0.47, 12.311]], "sites_fractional": [["O", 0.2453, 0.9253, 0.6519], ["Al", 0.1604, 0.251, 0.0985], ["Al", 0.545, 0.0075, 0.3138], ["Al", 0.1719, 0.0173, 0.1858], ["Ba", 0.5935, 0.7574, 0.1074], ["O", 0.4543, 0.0961, 0.983], ["Ba", 0.5778, 0.7362, 0.5111], ["Al", 0.8212, 0.6899, 0.646], ["Al", 0.3449, 0.6541, 0.6621], ["Ba", 0.9225, 0.377, 0.8275], ["O", 0.5744, 0.5558, 0.4014], ["O", 0.8549, 0.1862, 0.4818], ["Al", 0.3513, 0.1535, 0.9041], ["Ba", 0.6448, 0.2254, 0.7794], ["O", 0.9107, 0.0782, 0.0754], ["O", 0.9553, 0.943, 0.4872], ["O", 0.9265, 0.7092, 0.5323], ["O", 0.4136, 0.225, 0.7901], ["Ba", 0.0048, 0.0915, 0.6032], ["O", 0.1033, 0.915, 0.2692], ["Ba", 0.2493, 0.7202, 0.2118], ["Al", 0.8645, 0.6126, 0.8981], ["O", 0.0992, 0.6789, 0.092], ["O", 0.6671, 0.5907, 0.1878], ["O", 0.4473, 0.5619, 0.6381], ["Ba", 0.0064, 0.3715, 0.2797], ["O", 0.7856, 0.8152, 0.3872], ["Ba", 0.9676, 0.86, 0.1066], ["O", 0.199, 0.842, 0.8863], ["Al", 0.978, 0.606, 0.0671], ["O", 0.2155, 0.3451, 0.1789], ["O", 0.8156, 0.3312, 0.6616], ["Ba", 0.5102, 0.9239, 0.8366], ["O", 0.5429, 0.0175, 0.1705], ["Ba", 0.8285, 0.8719, 0.8232], ["O", 0.6998, 0.0354, 0.7948], ["O", 0.7744, 0.8251, 0.621], ["Al", 0.1798, 0.9381, 0.78], ["O", 0.9208, 0.5258, 0.1792], ["Ba", 0.6274, 0.437, 0.5704], ["O", 0.5504, 0.3928, 0.2389], ["Ba", 0.3028, 0.3999, 0.7585], ["Ba", 0.923, 0.0728, 0.3106], ["O", 0.1839, 0.1804, 0.5103], ["Ba", 0.7066, 0.0542, 0.0287], ["O", 0.2565, 0.3903, 0.5496], ["Al", 0.4196, 0.0145, 0.1037], ["O", 0.6989, 0.0272, 0.332], ["O", 0.5889, 0.2169, 0.5819], ["Al", 0.3695, 0.8535, 0.6371], ["O", 0.8089, 0.4061, 0.4318], ["O", 0.4775, 0.0996, 0.3881], ["Ba", 0.7454, 0.4296, 0.096], ["O", 0.2116, 0.595, 0.6932], ["O", 0.7555, 0.8796, 0.1633], ["O", 0.042, 0.9786, 0.7814], ["O", 0.1502, 0.9833, 0.0524], ["O", 0.1229, 0.1459, 0.203], ["O", 0.105, 0.2724, 0.7148], ["Al", 0.5515, 0.5289, 0.2653], ["O", 0.0213, 0.3493, 0.5109], ["O", 0.4876, 0.9382, 0.6215], ["O", 0.5617, 0.8661, 0.3338], ["O", 0.8072, 0.2513, 0.9712], ["O", 0.9882, 0.5426, 0.9398], ["Ba", 0.347, 0.545, 0.4409], ["Ba", 0.2034, 0.6419, 0.8965], ["Ba", 0.3887, 0.1317, 0.6015], ["Ba", 0.0666, 0.1341, 0.8994], ["O", 0.8851, 0.679, 0.7686], ["Al", 0.8658, 0.834, 0.4987], ["Ba", 0.6851, 0.0391, 0.5655], ["O", 0.7084, 0.6082, 0.6266], ["Al", 0.709, 0.8924, 0.297], ["O", 0.8788, 0.6982, 0.0058], ["Al", 0.8974, 0.217, 0.0777], ["O", 0.1678, 0.6495, 0.3968], ["Al", 0.2539, 0.9296, 0.9722], ["Ba", 0.6645, 0.2496, 0.3572], ["O", 0.2739, 0.034, 0.8573], ["Al", 0.1445, 0.2981, 0.5719], ["O", 0.3725, 0.8953, 0.0442], ["Ba", 0.5703, 0.614, 0.8217], ["O", 0.3153, 0.0381, 0.203], ["O", 0.7531, 0.5189, 0.9016], ["O", 0.3795, 0.5238, 0.9091], ["O", 0.4218, 0.5844, 0.2235], ["Ba", 0.0637, 0.5507, 0.5604], ["O", 0.031, 0.2819, 0.0423], ["O", 0.2518, 0.2208, 0.9847], ["O", 0.6352, 0.7898, 0.904], ["Ba", 0.1454, 0.8345, 0.4646], ["Ba", 0.8055, 0.6005, 0.3414], ["Al", 0.8711, 0.3161, 0.5273], ["O", 0.3485, 0.7529, 0.5455], ["Ba", 0.3024, 0.2021, 0.3256], ["O", 0.8449, 0.2549, 0.2049], ["O", 0.3907, 0.7544, 0.7464], ["Ba", 0.3935, 0.4287, 0.0899]]}, "run_times": ["r²SCAN and HSE06 on the channel's crystal in our DFT code (8 atoms): 26 s on 16 vCPUs (Intel Xeon).", "melt and quench of the insulator on the channel with PET-MAD, 10 runs (214 atoms): 569 to 1,355 s each on 16 vCPUs (AMD EPYC, Intel Xeon).", "r²SCAN relaxation of the stack in our DFT code, 10 runs (214 atoms): 150 to 335 s each on 16 vCPUs (AMD EPYC, Intel Xeon).", "melt, quench and vibrations of the glass with PET-MAD, on its energy's gradient, 6 runs (99 atoms): 3,302 to 3,413 s each on 4 vCPUs (AMD EPYC).", "r²SCAN relaxation of the glass in our DFT code, 6 runs (99 atoms): 122 to 548 s each on 16 vCPUs (AMD EPYC).", "levels of the glass in our DFT code, once with HSE06 and twice with dielectric-dependent PBE0, 6 runs (99 atoms): 200 to 406 s each on 16 vCPUs (AMD EPYC)."]}